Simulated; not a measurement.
{"formula": "SrCuAu4Zn2", "space_group": "R-3m", "property": "Bader charges", "method": {"name": "r²SCAN, with Bader's analysis of the density", "program": "our DFT code", "known_error": "In our tests on over 100 crystals, our DFT code's and VASP's mean charges of an element differed by 0.01 e in the median, and by about 0.3 e at most, in perchlorates, where our DFT code's match a calculation with all the electrons."}, "notes": ["Sites are numbered by element in the order of the structure's list, and are given only where an element's atoms differ by 0.05 e or more.", "A Bader charge is not an oxidation state: in a salt it's usually smaller, and in an alloy it also counts how the atoms share the space.", "Our own script averages the atoms' charges, and gives any maximum of the density on a bond between two like atoms of a non-metal or metalloid to those atoms.", "Electrons between the atoms, as in an electride, count as an atom's unless the density has a maximum there.", "The values leave out spin–orbit coupling."], "structure": {"cell": {"a": 4.392, "c": 27.576}, "sites": [["Sr", "3a", 0, 0, 0], ["Cu", "3b", 0, 0, 0.5], ["Au", "6c", 0, 0, 0.1347], ["Au", "6c", 0, 0, 0.4061], ["Zn", "6c", 0, 0, 0.2355]], "relaxed_in": "r²SCAN", "starting_structure": "a calculated one from the Alexandria database"}, "values": {"mean_charges_e": {"Sr": 1.45, "Cu": 0.33, "Au": -0.71, "Zn": 0.54}, "charges_of_unlike_sites_e": {"Au1": -0.48, "Au2": -0.95}, "mean_basin_volumes_Å3": {"Sr": 19.5, "Cu": 11.0, "Au": 24.1, "Zn": 13.4}}, "ground_state": {"method": "r²SCAN", "program": "our DFT code", "energy_above_hull_meV_per_atom": 95, "magnetic_order": "none"}, "run_times": {"this_property": ["Our DFT code, r²SCAN single point with Bader charges (8 atoms, 722 k-points): 53 s on 4 vCPUs (Intel Xeon)."]}}